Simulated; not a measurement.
{"formula": "NaAmS2", "space_group": "R-3m", "property": "magnetic ground state among collinear orders", "method": {"name": "r²SCAN", "program": "dft", "known_error": "On compounds of Ce, Yb and the actinides in our tests, it told rightly whether a magnet has a net moment or is an antiferromagnet in 29 of 41, and gave moments to 30 of 43 that have no magnetic order."}, "notes": ["The moments are spins alone, and a site's is that within a sphere whose radius is about 0.4 of its atom's shortest bond.", "The values with spin–orbit coupling rest on a further run, with no atom moved and the spins started along c. All the others leave it out.", "The polarisation is averaged over about 0.1 eV.", "Nearly all the compounds of Am from which the hull is built are copies of like elements' compounds, so a missing competing phase is likelier than usual.", "A partly filled 5f shell has several states in r²SCAN, and a calculation can end in one that is up to 0.1 eV per atom above the lowest, with another gap and another ranking of the magnetic orders. In our tests against measurement, r²SCAN bound trivalent americium too weakly, by about 0.8 eV for each Am atom, and tetravalent by 0.4. So it can make americium divalent where it really isn't.", "The moments on americium are the spins alone, without the orbital moment. In trivalent americium, the usual kind, the orbital moment cancels the spin, so americium may really have no moment.", "r²SCAN can give a metal moments that are too large, or that the real one lacks, and can choose the wrong order."], "caution": "Some of these results are doubtful; see the notes after them.", "values": {"magnetic_order": "ferromagnetic", "kind_of_order_is_decided_in_this_method": true, "net_moment_μB_per_formula_unit": 6.0, "magnetisation_T": 0.74, "site_moments_μB": {"Am": 5.88, "S": -0.12}, "spin_polarisation_at_fermi_level_percent": 100, "whole_band_gap_of_the_insulating_spin_eV": 3.85, "with_spin_orbit": {"sizes_of_spin_moments_μB": {"Am": 5.67}, "net_spin_moment_μB_per_formula_unit": 5.84}, "without_it_on_the_same_k_points": {"sizes_of_spin_moments_μB": {"Am": 5.88}, "net_spin_moment_μB_per_formula_unit": 6.0}, "list_of_orders": [{"order": "parallel spins", "energy_meV_per_magnetic_atom": 0}, {"order": "spins opposed in none of the Am–Am pairs at 4.10 Å, all at 6.93 Å and none at 7.10 Å", "energy_meV_per_magnetic_atom": 5.9}, {"order": "spins opposed in 1/3 of the Am–Am pairs at 4.10 Å, 1/6 at 6.93 Å and 2/3 at 7.10 Å", "energy_meV_per_magnetic_atom": 43}, {"order": "spins opposed in 2/3 of the Am–Am pairs at 4.10 Å, 1/3 at 6.93 Å and 2/3 at 7.10 Å", "energy_meV_per_magnetic_atom": 61}]}, "structure": {"cell": {"a": 4.099, "c": 19.535}, "sites": [["Na", "3a", 0, 0, 0], ["Am", "3b", 0, 0, 0.5], ["S", "6c", 0, 0, 0.2431]], "relaxed_in": "r²SCAN", "starting_structure": "a guess, made by putting other elements into another crystal's structure, with its cell estimated from like compounds, by learned potentials and a fit to DFT's volumes"}, "ground_state": {"method": "r²SCAN", "program": "dft", "energy_above_hull_meV_per_atom": 0}, "notes_on_the_results": {"notes": ["By their coarse meshes of k-points, the list's energies can be several meV off.", "This is the lowest state found from 11 collinear starts. The list's distances and energies, per Am, are from rougher runs with fewer k-points, on the structure relaxed from parallel spins. With the full k-points, and relaxed only where that promised a gain, the best other state lies 5.1 meV per Am higher. The list leaves out further states, from +61 up.", "It is a half-metal, with its gap in the minority spin. r²SCAN puts the filled 5f levels of americium too high and the empty ones too low, which can close a gap, and then makes its magnetic order and spin polarisation unreliable."]}}